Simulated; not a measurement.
{"formula": "YScSbTe", "space_group": "R3m", "property": "Mössbauer parameters", "of": {"nucleus": "121Sb"}, "method": {"name": "r²SCAN+rVV10", "program": "dft", "known_error": "In our tests its isomer shifts missed 16 measured ones by 0.5 mm/s on average, and its quadrupole couplings missed 83 measured ones of various elements, three of them Sb's, by 10% in the median."}, "notes": ["The parameters are for atoms at rest. Velocities are for the γ ray of 37.13 keV. The coupling is eQVzz, for the ground level's tabulated quadrupole moment Q of −543 mb (Stone, IAEA, INDC(NDS)-0833, 2021).", "The hyperfine field rests on the calculated magnetic order, leaves out its orbital and dipolar parts, and isn't given as a value. At Sb in Pd₂MnSb it was 15% too large (Phys. Rev. C 13, OSTI 7362589).", "The isomer shift is against InSb, from the density at the nucleus by a straight line that is fitted to the measured shifts of 16 sites. In our tests that line put InSb itself at +0.47 mm/s, and not at zero. How well it ranks similar crystals hasn't been tested.", "Spin–orbit coupling is left out, which can move the gradients at and beside Sb and Te. In our tests it moved some heavy elements' by next to nothing, and Bi's in Bi₂Se₃ by over half.", "The gradients are those of the magnetic state, whose order, uneven filling of the orbitals or slight distortion can give a site a gradient or an asymmetry that the structure's symmetry forbids."], "caution": "The crystal's structure or ground state is in some doubt; see the notes after the results.", "structure": {"cell": {"a": 4.164, "c": 21.929}, "sites": [["Y", "3a", 0, 0, 0], ["Sc", "3a", 0, 0, 0.1771], ["Sb", "3a", 0, 0, 0.5811], ["Te", "3a", 0, 0, 0.7605]], "relaxed_in": "r²SCAN+rVV10", "starting_structure": "a calculated one from the Alexandria database"}, "values": {"sites": {"Sb": {"isomer_shift_mm_per_s": 1.5, "quadrupole_coupling_mm_per_s": -0.99, "Vzz_1e21_V_per_m2": 2.25, "asymmetry": 0, "Vzz_axis": "along c", "contact_hyperfine_field_T": null}}}, "ground_state": {"method": "r²SCAN+rVV10", "program": "dft", "energy_above_hull_meV_per_atom": 69, "magnetic_order": "ferromagnetic", "kind_of_order_is_decided_in_this_method": false}, "notes_on_the_results": {"notes": ["At Sb the calculation gives a contact hyperfine field of −2.2 T, counted as positive along the crystal's net spin moment.", "By Löwdin's projections, Sb's valence shell holds 1.54 s and 4.03 p electrons, of which the p orbital along the axis of Vzz holds 1.34 electrons, and the two across it 1.35 each on average. These counts move charge from anions to cations, so they compare only between sites with like neighbours, and to about 0.03 electron. In our tests an imbalance of under 0.2 electron followed the gradient poorly. In a few test crystals an s electron was worth about −19 mm/s of shift, and a p electron +1.", "The remaining notes are on the crystal's structure and ground state.", "The magnetic order is undecided, since the lowest states are too close to rank with confidence. DFT often gives a metal weak moments that the real one lacks, so this one's may not be real."]}, "run_times": {"this_property": ["r²SCAN+rVV10 single point with electric field gradients, 2 runs (4 atoms, spin-polarised): 63 s (4,000 k-points) and 2.4 min (10,584 k-points) on 16 vCPUs (AMD EPYC).", "r²SCAN+rVV10 single point (4 atoms, 2,048 k-points, spin-polarised): 45 s on 16 vCPUs (AMD EPYC).", "Together these used 67 vCPU-minutes."]}}